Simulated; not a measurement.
{"formula": "SrCa4Ag2", "space_group": "P2_1/m", "property": "orbital make-up of the electronic states", "method": {"name": "r²SCAN, with Löwdin's projections of the states", "program": "our DFT code", "known_error": "In our tests on 61 crystals, our DFT code and VASP agreed within 0.05 eV on a centre and 1 point on a share nine times in ten, but another choice of orbitals often changes a share by 10 to 60% of itself, and typically moves a centre by 0.1 eV, or by 0.3 for an early metal's d and 0.7 for a metal's p."}, "notes": ["Our DFT code projects the states on free atoms' orbitals, made orthogonal by Löwdin's method, and our own script averages over energy, so counts and shares are approximate.", "A shell's centre is the mean energy of the middle 80% of its filled states, over all its element's atoms, and its marks are the means around their 10% and 90% points. Its count includes its share of the bonds, so a formally empty shell has one too.", "Energies are from the Fermi level, and states are counted down to −12 eV. A shell may have gaps between its marks, so its centre is a mean and needn't be a level. Weight in a distant band can pull a mark far out, and the centre too.", "Densities of states are of both spins, and are converged to about 5%, except beside narrow peaks and in dips. Those at the Fermi level are averaged over about 0.1 eV, so beside a steep edge they take in its tail.", "The rest of the states lies in shells that aren't named, such as most elements' outer s, or in no orbital, as between the atoms. Most metals' empty p shells aren't projected on, so their neighbours' counts and shares take in part of that weight.", "The empty d shells of Sr and Ca are projected on for the shares, and not for the counts.", "The d shells of Sr and Ca are wide enough to take in part of the neighbours' states, so their weight at the Fermi level can be too high."], "structure": {"cell": {"a": 8.428, "b": 6.887, "c": 8.972, "beta": 112.07}, "sites": [["Sr", "2e", -0.0017, 0.25, 0.152], ["Ca", "2e", 0.3917, 0.25, 0.0187], ["Ca", "2e", 0.6564, 0.25, 0.7346], ["Ca", "4f", 0.2401, 0.5006, 0.5812], ["Ag", "2e", 0.0193, 0.25, 0.7297], ["Ag", "2e", 0.4144, 0.25, 0.3744]], "relaxed_in": "r²SCAN", "starting_structure": "a calculated one from the Alexandria database"}, "values": {"filled_shells": {"Ag 4d": {"electrons_per_atom": 9.9, "centre_eV": -5.02, "lower_mark_eV": -5.2, "upper_mark_eV": -4.9}}, "states_at_the_fermi_level_per_eV_per_atom": 0.83, "mean_states_per_eV_per_atom_in_ranges_from_the_fermi_level": {"−1.5 to 0 eV": 0.54, "−0.3 to 0 eV": 0.72, "0 to 0.3 eV": 0.9, "0 to 1.5 eV": 1.19}, "shares_at_the_fermi_level_percent": {"Ca 3d": 46, "Sr 4d": 14, "Ag 4d": 1, "the rest": 39}, "states_at_the_fermi_level_per_eV_per_atom_of_its_element": {"Sr 4d": 0.84, "Ca 3d": 0.66, "Ag 4d": 0.03}}, "ground_state": {"method": "r²SCAN", "program": "our DFT code", "energy_above_hull_meV_per_atom": 41, "magnetic_order": "none"}, "notes_on_the_results": {"notes": ["Within 1.5 eV of the Fermi level the density of states, per eV and atom and averaged over about 0.1 eV, is highest (1.44) at +1.10 eV. Within 1.5 eV of the Fermi level it is lowest (0.43) at −0.95 eV."]}, "run_times": {"this_property": ["Our DFT code, r²SCAN single point with density of states, 2 runs (14 atoms, 5×5×5 k-mesh, 720-point k-mesh for the density of states): 53 to 71 s each on 16 vCPUs (AMD EPYC).", "Of these, the runs added for the analysis of the shells (methods run: r²SCAN) used 14 vCPU-minutes.", "Of these, the runs added for the analysis of the Fermi level (methods run: r²SCAN) used 19 vCPU-minutes.", "A calculation may also rest on runs that weren't added for it."]}}